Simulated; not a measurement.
{"series": "On surfaces of GaF₃, a metal atom takes 3 Cl in exchange for the surface's halide", "what_changes": "the face or the site", "about": "These values are gathered from the members' own records, and the series may have further members that aren't given here. A pair of members is compared in the methods that have both. The methods disagree on it if two put it in opposite orders, each by more than any stated margin, and it's otherwise too close to tell if one is within that margin. Signs are counted likewise. A percentage is null where the mean size is within the margin. Agreement between methods doesn't show that they're right.", "quantities": [{"quantity": "the energy to take up the last ligand from its acid, in eV", "methods_and_checks": ["A model of a step in thermal atomic layer etching. Materials and reagents are varied systematically, so this pair needn't be a known or workable etch. Each value is the energy of its equation's right side less the left, so a large positive one is a very unfavourable step. What isn't in square brackets is a gas. Each gas is the one written molecule, though some would condense or form dimers, as those of Al and Ga do strongly. Plane-wave PAW DFT, with no zero-point terms. Learned potentials proposed the structures, r²SCAN+rVV10 converged them, and any other method is a single point on those. RPBE has no dispersion term, so can put a state that dispersion binds, as it does a large adsorbed molecule, far too high. This sort missed our check against the temperatures at which chlorosilanes and TiCl₄ begin to etch fluoride powders, which tests only an order. Over 17 cases, the energy of an atom's whole removal from one flat face in r²SCAN+rVV10 put 28 of 38 like pairs (74%) in the measured order, where the mark was 75% and chance gives 50%. Those cases rest on seven slabs, and no other ligand or sort of surface was tested. With two or more ligands on the atom, one search alone can miss a far lower form. "], "members": [{"member": "GaF₃(01-12) at its fivefold site", "note": "[Ga with 2 Cl] + HCl → [Ga with 3 Cl] + HF. With 3 Cl, the Ga atom has moved 3.3 Å from its site, and is already partly removed. By a learned potential, the surface with 3 Cl on its Ga atom and 3 F fewer is metastable by about 1.3 eV.", "r²SCAN+rVV10": 0.74, "HSE06-D3(BJ)": 0.48, "rev-vdW-DF2": 0.43, "RPBE": -0.14, "ωB97M-V": 0.68}, {"member": "GaF₃(01-12) at its sixfold site", "note": "[Ga with 2 Cl] + HCl → [Ga with 3 Cl] + HF. By a learned potential, the surface with 3 Cl on its Ga atom and 3 F fewer is metastable by about 0.8 eV.", "r²SCAN+rVV10": 0.62, "HSE06-D3(BJ)": 0.45, "rev-vdW-DF2": 0.5, "RPBE": 0.66, "ωB97M-V": 0.56}, {"member": "GaF₃(01-12) with one added GaF₃ unit", "note": "[Ga with 2 Cl] + HCl → [Ga with 3 Cl] + HF.", "r²SCAN+rVV10": -0.01, "HSE06-D3(BJ)": -0.17, "rev-vdW-DF2": -0.1, "RPBE": 0.0, "ωB97M-V": -0.04}, {"member": "amorphous GaF₃", "note": "[Ga with 2 Cl] + HCl → [Ga with 3 Cl] + HF. Its own record lists a doubt.", "r²SCAN+rVV10": 0.05, "HSE06-D3(BJ)": 0.0, "rev-vdW-DF2": 0.04, "RPBE": 0.3, "ωB97M-V": 0.05}], "agreement": {"margin": 0.03, "all methods but RPBE": {"on_each_member's_sign": {"agree": 2, "disagree": 0, "too_close_to_tell": 2}, "on_each_pair's_order": {"agree": 5, "disagree": 1}}, "all methods": {"on_each_member's_sign": {"agree": 1, "disagree": 1, "too_close_to_tell": 2}, "on_each_pair's_order": {"agree": 3, "disagree": 3}}, "HSE06-D3(BJ) against r²SCAN+rVV10": {"on_each_member's_sign": {"agree": 2, "disagree": 0, "too_close_to_tell": 2}, "on_each_pair's_order": {"agree": 5, "disagree": 0, "too_close_to_tell": 1}, "mean_difference": -0.16, "mean_absolute_difference_as_percent_of_the_mean_size": 45.1, "mean_absolute_difference_in_changes_between_members_as_percent_of_their_mean_size": 22.7}, "rev-vdW-DF2 against r²SCAN+rVV10": {"on_each_member's_sign": {"agree": 3, "disagree": 0, "too_close_to_tell": 1}, "on_each_pair's_order": {"agree": 5, "disagree": 1}, "mean_difference": -0.133, "mean_absolute_difference_as_percent_of_the_mean_size": 37.3, "mean_absolute_difference_in_changes_between_members_as_percent_of_their_mean_size": 33.0}, "ωB97M-V against r²SCAN+rVV10": {"on_each_member's_sign": {"agree": 3, "disagree": 0, "too_close_to_tell": 1}, "on_each_pair's_order": {"agree": 6, "disagree": 0}, "mean_difference": -0.0375, "mean_absolute_difference_as_percent_of_the_mean_size": 10.6, "mean_absolute_difference_in_changes_between_members_as_percent_of_their_mean_size": 7.4}, "RPBE against r²SCAN+rVV10": {"on_each_member's_sign": {"agree": 2, "disagree": 1, "too_close_to_tell": 1}, "on_each_pair's_order": {"agree": 3, "disagree": 3}, "mean_difference": -0.145, "mean_absolute_difference_as_percent_of_the_mean_size": 83.1, "mean_absolute_difference_in_changes_between_members_as_percent_of_their_mean_size": 121.3}}}, {"quantity": "the energy for the atom to leave with its ligands, in eV", "methods_and_checks": ["A model of a step in thermal atomic layer etching. Materials and reagents are varied systematically, so this pair needn't be a known or workable etch. Each value is the energy of its equation's right side less the left, so a large positive one is a very unfavourable step. What isn't in square brackets is a gas. Each gas is the one written molecule, though some would condense or form dimers, as those of Al and Ga do strongly. Plane-wave PAW DFT, with no zero-point terms. Learned potentials proposed the structures, r²SCAN+rVV10 converged them, and any other method is a single point on those. RPBE has no dispersion term, so can put a state that dispersion binds, as it does a large adsorbed molecule, far too high. This sort missed our check against the temperatures at which chlorosilanes and TiCl₄ begin to etch fluoride powders, which tests only an order. Over 17 cases, the energy of an atom's whole removal from one flat face in r²SCAN+rVV10 put 28 of 38 like pairs (74%) in the measured order, where the mark was 75% and chance gives 50%. Those cases rest on seven slabs, and no other ligand or sort of surface was tested. With two or more ligands on the atom, one search alone can miss a far lower form. "], "members": [{"member": "GaF₃(01-12) at its fivefold site", "note": "[Ga with 3 Cl] → [vacancy] + GaCl₃. With 3 Cl, the Ga atom has moved 3.3 Å from its site, and is already partly removed. By a learned potential, the surface with 3 Cl on its Ga atom and 3 F fewer is metastable by about 1.3 eV. In r²SCAN+rVV10 the vacancy can heal by 1.1 eV.", "r²SCAN+rVV10": 2.68, "HSE06-D3(BJ)": 2.34, "rev-vdW-DF2": 2.06, "RPBE": 0.7, "ωB97M-V": 2.53}, {"member": "GaF₃(01-12) at its sixfold site", "note": "[Ga with 3 Cl] → [vacancy] + GaCl₃. By a learned potential, the surface with 3 Cl on its Ga atom and 3 F fewer is metastable by about 0.8 eV. In r²SCAN+rVV10 the vacancy can heal by 1.0 eV.", "r²SCAN+rVV10": 2.94, "HSE06-D3(BJ)": 2.5, "rev-vdW-DF2": 2.11, "RPBE": -0.06, "ωB97M-V": 2.71}, {"member": "GaF₃(01-12) with one added GaF₃ unit", "note": "[Ga with 3 Cl] → [vacancy] + GaCl₃.", "r²SCAN+rVV10": 2.31, "HSE06-D3(BJ)": 1.98, "rev-vdW-DF2": 1.7, "RPBE": 0.26, "ωB97M-V": 2.18}, {"member": "amorphous GaF₃", "note": "[Ga with 3 Cl] → [vacancy] + GaCl₃. In r²SCAN+rVV10 the vacancy can heal by 0.1 eV. Its own record lists a doubt.", "r²SCAN+rVV10": 2.37, "HSE06-D3(BJ)": 2.09, "rev-vdW-DF2": 1.8, "RPBE": 0.54, "ωB97M-V": 2.25}], "agreement": {"margin": 0.03, "all methods but RPBE": {"on_each_member's_sign": {"agree": 4, "disagree": 0}, "on_each_pair's_order": {"agree": 6, "disagree": 0}}, "all methods": {"on_each_member's_sign": {"agree": 3, "disagree": 1}, "on_each_pair's_order": {"agree": 3, "disagree": 3}}, "HSE06-D3(BJ) against r²SCAN+rVV10": {"on_each_member's_sign": {"agree": 4, "disagree": 0}, "on_each_pair's_order": {"agree": 6, "disagree": 0}, "mean_difference": -0.348, "mean_absolute_difference_as_percent_of_the_mean_size": 13.5, "mean_absolute_difference_in_changes_between_members_as_percent_of_their_mean_size": 22.3}, "rev-vdW-DF2 against r²SCAN+rVV10": {"on_each_member's_sign": {"agree": 4, "disagree": 0}, "on_each_pair's_order": {"agree": 6, "disagree": 0}, "mean_difference": -0.658, "mean_absolute_difference_as_percent_of_the_mean_size": 25.5, "mean_absolute_difference_in_changes_between_members_as_percent_of_their_mean_size": 35.9}, "ωB97M-V against r²SCAN+rVV10": {"on_each_member's_sign": {"agree": 4, "disagree": 0}, "on_each_pair's_order": {"agree": 6, "disagree": 0}, "mean_difference": -0.158, "mean_absolute_difference_as_percent_of_the_mean_size": 6.1, "mean_absolute_difference_in_changes_between_members_as_percent_of_their_mean_size": 15.9}, "RPBE against r²SCAN+rVV10": {"on_each_member's_sign": {"agree": 3, "disagree": 1}, "on_each_pair's_order": {"agree": 3, "disagree": 3}, "mean_difference": -2.21, "mean_absolute_difference_as_percent_of_the_mean_size": 86.0, "mean_absolute_difference_in_changes_between_members_as_percent_of_their_mean_size": 162.7}}}, {"quantity": "the energy of the whole removal from this site, in eV", "methods_and_checks": ["A model of a step in thermal atomic layer etching. Materials and reagents are varied systematically, so this pair needn't be a known or workable etch. Each value is the energy of its equation's right side less the left, so a large positive one is a very unfavourable step. What isn't in square brackets is a gas. Each gas is the one written molecule, though some would condense or form dimers, as those of Al and Ga do strongly. Plane-wave PAW DFT, with no zero-point terms. Learned potentials proposed the structures, r²SCAN+rVV10 converged them, and any other method is a single point on those. RPBE has no dispersion term, so can put a state that dispersion binds, as it does a large adsorbed molecule, far too high. This sort missed our check against the temperatures at which chlorosilanes and TiCl₄ begin to etch fluoride powders, which tests only an order. Over 17 cases, the energy of an atom's whole removal from one flat face in r²SCAN+rVV10 put 28 of 38 like pairs (74%) in the measured order, where the mark was 75% and chance gives 50%. Those cases rest on seven slabs, and no other ligand or sort of surface was tested. With two or more ligands on the atom, one search alone can miss a far lower form. "], "members": [{"member": "GaF₃(01-12) at its fivefold site", "note": "[surface] + 3 HCl → [vacancy] + GaCl₃ + 3 HF. In r²SCAN+rVV10 the vacancy can heal by 1.1 eV.", "r²SCAN+rVV10": 3.61, "HSE06-D3(BJ)": 2.89, "rev-vdW-DF2": 2.62, "RPBE": 1.2, "ωB97M-V": 3.36}, {"member": "GaF₃(01-12) at its sixfold site", "note": "[surface] + 3 HCl → [vacancy] + GaCl₃ + 3 HF. In r²SCAN+rVV10 the vacancy can heal by 1.0 eV.", "r²SCAN+rVV10": 3.52, "HSE06-D3(BJ)": 2.76, "rev-vdW-DF2": 2.51, "RPBE": 0.97, "ωB97M-V": 3.2}, {"member": "GaF₃(01-12) with one added GaF₃ unit", "note": "[surface] + 3 HCl → [vacancy] + GaCl₃ + 3 HF.", "r²SCAN+rVV10": 1.86, "HSE06-D3(BJ)": 1.14, "rev-vdW-DF2": 1.05, "RPBE": -0.14, "ωB97M-V": 1.61}, {"member": "amorphous GaF₃", "note": "[surface] + 3 HCl → [vacancy] + GaCl₃ + 3 HF. In r²SCAN+rVV10 the vacancy can heal by 0.1 eV. Its own record lists a doubt.", "r²SCAN+rVV10": 1.96, "HSE06-D3(BJ)": 1.43, "rev-vdW-DF2": 1.34, "RPBE": 0.6, "ωB97M-V": 1.8}], "agreement": {"margin": 0.03, "all methods but RPBE": {"on_each_member's_sign": {"agree": 4, "disagree": 0}, "on_each_pair's_order": {"agree": 6, "disagree": 0}}, "all methods": {"on_each_member's_sign": {"agree": 3, "disagree": 1}, "on_each_pair's_order": {"agree": 6, "disagree": 0}}, "HSE06-D3(BJ) against r²SCAN+rVV10": {"on_each_member's_sign": {"agree": 4, "disagree": 0}, "on_each_pair's_order": {"agree": 6, "disagree": 0}, "mean_difference": -0.683, "mean_absolute_difference_as_percent_of_the_mean_size": 24.9, "mean_absolute_difference_in_changes_between_members_as_percent_of_their_mean_size": 10.1}, "rev-vdW-DF2 against r²SCAN+rVV10": {"on_each_member's_sign": {"agree": 4, "disagree": 0}, "on_each_pair's_order": {"agree": 6, "disagree": 0}, "mean_difference": -0.857, "mean_absolute_difference_as_percent_of_the_mean_size": 31.3, "mean_absolute_difference_in_changes_between_members_as_percent_of_their_mean_size": 19.8}, "ωB97M-V against r²SCAN+rVV10": {"on_each_member's_sign": {"agree": 4, "disagree": 0}, "on_each_pair's_order": {"agree": 6, "disagree": 0}, "mean_difference": -0.245, "mean_absolute_difference_as_percent_of_the_mean_size": 8.9, "mean_absolute_difference_in_changes_between_members_as_percent_of_their_mean_size": 7.0}, "RPBE against r²SCAN+rVV10": {"on_each_member's_sign": {"agree": 3, "disagree": 1}, "on_each_pair's_order": {"agree": 6, "disagree": 0}, "mean_difference": -2.08, "mean_absolute_difference_as_percent_of_the_mean_size": 76.0, "mean_absolute_difference_in_changes_between_members_as_percent_of_their_mean_size": 58.4}}}, {"quantity": "the energy to take up the last ligand from another reagent, in eV", "methods_and_checks": ["A model of a step in thermal atomic layer etching. Materials and reagents are varied systematically, so this pair needn't be a known or workable etch. Each value is the energy of its equation's right side less the left, so a large positive one is a very unfavourable step. What isn't in square brackets is a gas. Each gas is the one written molecule, though some would condense or form dimers, as those of Al and Ga do strongly. Plane-wave PAW DFT, with no zero-point terms. Learned potentials proposed the structures, r²SCAN+rVV10 converged them, and any other method is a single point on those. RPBE has no dispersion term, so can put a state that dispersion binds, as it does a large adsorbed molecule, far too high. This sort missed our check against the temperatures at which chlorosilanes and TiCl₄ begin to etch fluoride powders, which tests only an order. Over 17 cases, the energy of an atom's whole removal from one flat face in r²SCAN+rVV10 put 28 of 38 like pairs (74%) in the measured order, where the mark was 75% and chance gives 50%. Those cases rest on seven slabs, and no other ligand or sort of surface was tested. With two or more ligands on the atom, one search alone can miss a far lower form. "], "members": [{"member": "GaF₃(01-12) at its fivefold site", "note": "[Ga with 2 Cl] + SiCl₄ → [Ga with 3 Cl] + SiFCl₃. With 3 Cl, the Ga atom has moved 3.3 Å from its site, and is already partly removed. By a learned potential, the surface with 3 Cl on its Ga atom and 3 F fewer is metastable by about 1.3 eV.", "r²SCAN+rVV10": 0.2, "HSE06-D3(BJ)": 0.05, "rev-vdW-DF2": -0.05, "RPBE": -0.61, "ωB97M-V": 0.15}, {"member": "GaF₃(01-12) at its sixfold site", "note": "[Ga with 2 Cl] + SiCl₄ → [Ga with 3 Cl] + SiFCl₃. By a learned potential, the surface with 3 Cl on its Ga atom and 3 F fewer is metastable by about 0.8 eV.", "r²SCAN+rVV10": 0.08, "HSE06-D3(BJ)": 0.01, "rev-vdW-DF2": 0.02, "RPBE": 0.2, "ωB97M-V": 0.04}, {"member": "GaF₃(01-12) with one added GaF₃ unit", "note": "[Ga with 2 Cl] + SiCl₄ → [Ga with 3 Cl] + SiFCl₃.", "r²SCAN+rVV10": -0.56, "HSE06-D3(BJ)": -0.6, "rev-vdW-DF2": -0.58, "RPBE": -0.46, "ωB97M-V": -0.57}, {"member": "amorphous GaF₃", "note": "[Ga with 2 Cl] + SiCl₄ → [Ga with 3 Cl] + SiFCl₃. Its own record lists a doubt.", "r²SCAN+rVV10": -0.49, "HSE06-D3(BJ)": -0.43, "rev-vdW-DF2": -0.44, "RPBE": -0.16, "ωB97M-V": -0.47}], "agreement": {"margin": 0.03, "all methods but RPBE": {"on_each_member's_sign": {"agree": 2, "disagree": 1, "too_close_to_tell": 1}, "on_each_pair's_order": {"agree": 5, "disagree": 1}}, "all methods": {"on_each_member's_sign": {"agree": 2, "disagree": 1, "too_close_to_tell": 1}, "on_each_pair's_order": {"agree": 3, "disagree": 3}}, "HSE06-D3(BJ) against r²SCAN+rVV10": {"on_each_member's_sign": {"agree": 3, "disagree": 0, "too_close_to_tell": 1}, "on_each_pair's_order": {"agree": 6, "disagree": 0}, "mean_difference": -0.05, "mean_absolute_difference_as_percent_of_the_mean_size": 24.1, "mean_absolute_difference_in_changes_between_members_as_percent_of_their_mean_size": 23.2}, "rev-vdW-DF2 against r²SCAN+rVV10": {"on_each_member's_sign": {"agree": 2, "disagree": 1, "too_close_to_tell": 1}, "on_each_pair's_order": {"agree": 5, "disagree": 1}, "mean_difference": -0.07, "mean_absolute_difference_as_percent_of_the_mean_size": 28.6, "mean_absolute_difference_in_changes_between_members_as_percent_of_their_mean_size": 33.0}, "ωB97M-V against r²SCAN+rVV10": {"on_each_member's_sign": {"agree": 4, "disagree": 0}, "on_each_pair's_order": {"agree": 6, "disagree": 0}, "mean_difference": -0.02, "mean_absolute_difference_as_percent_of_the_mean_size": 9.0, "mean_absolute_difference_in_changes_between_members_as_percent_of_their_mean_size": 8.4}, "RPBE against r²SCAN+rVV10": {"on_each_member's_sign": {"agree": 3, "disagree": 1}, "on_each_pair's_order": {"agree": 3, "disagree": 3}, "mean_difference": -0.065, "mean_absolute_difference_as_percent_of_the_mean_size": 102.3, "mean_absolute_difference_in_changes_between_members_as_percent_of_their_mean_size": 120.7}}}, {"quantity": "the energy of the whole removal from this site by that reagent, in eV", "methods_and_checks": ["A model of a step in thermal atomic layer etching. Materials and reagents are varied systematically, so this pair needn't be a known or workable etch. Each value is the energy of its equation's right side less the left, so a large positive one is a very unfavourable step. What isn't in square brackets is a gas. Each gas is the one written molecule, though some would condense or form dimers, as those of Al and Ga do strongly. Plane-wave PAW DFT, with no zero-point terms. Learned potentials proposed the structures, r²SCAN+rVV10 converged them, and any other method is a single point on those. RPBE has no dispersion term, so can put a state that dispersion binds, as it does a large adsorbed molecule, far too high. This sort missed our check against the temperatures at which chlorosilanes and TiCl₄ begin to etch fluoride powders, which tests only an order. Over 17 cases, the energy of an atom's whole removal from one flat face in r²SCAN+rVV10 put 28 of 38 like pairs (74%) in the measured order, where the mark was 75% and chance gives 50%. Those cases rest on seven slabs, and no other ligand or sort of surface was tested. With two or more ligands on the atom, one search alone can miss a far lower form. "], "members": [{"member": "GaF₃(01-12) at its fivefold site", "note": "[surface] + 3 SiCl₄ → [vacancy] + GaCl₃ + 3 SiFCl₃. In r²SCAN+rVV10 the vacancy can heal by 1.1 eV.", "r²SCAN+rVV10": 1.98, "HSE06-D3(BJ)": 1.58, "rev-vdW-DF2": 1.18, "RPBE": -0.19, "ωB97M-V": 1.8}, {"member": "GaF₃(01-12) at its sixfold site", "note": "[surface] + 3 SiCl₄ → [vacancy] + GaCl₃ + 3 SiFCl₃. In r²SCAN+rVV10 the vacancy can heal by 1.0 eV.", "r²SCAN+rVV10": 1.89, "HSE06-D3(BJ)": 1.46, "rev-vdW-DF2": 1.07, "RPBE": -0.41, "ωB97M-V": 1.64}, {"member": "GaF₃(01-12) with one added GaF₃ unit", "note": "[surface] + 3 SiCl₄ → [vacancy] + GaCl₃ + 3 SiFCl₃.", "r²SCAN+rVV10": 0.23, "HSE06-D3(BJ)": -0.16, "rev-vdW-DF2": -0.39, "RPBE": -1.52, "ωB97M-V": 0.05}, {"member": "amorphous GaF₃", "note": "[surface] + 3 SiCl₄ → [vacancy] + GaCl₃ + 3 SiFCl₃. In r²SCAN+rVV10 the vacancy can heal by 0.1 eV. Its own record lists a doubt.", "r²SCAN+rVV10": 0.33, "HSE06-D3(BJ)": 0.13, "rev-vdW-DF2": -0.09, "RPBE": -0.78, "ωB97M-V": 0.23}], "agreement": {"margin": 0.03, "all methods but RPBE": {"on_each_member's_sign": {"agree": 2, "disagree": 2}, "on_each_pair's_order": {"agree": 6, "disagree": 0}}, "all methods": {"on_each_member's_sign": {"agree": 0, "disagree": 4}, "on_each_pair's_order": {"agree": 6, "disagree": 0}}, "HSE06-D3(BJ) against r²SCAN+rVV10": {"on_each_member's_sign": {"agree": 3, "disagree": 1}, "on_each_pair's_order": {"agree": 6, "disagree": 0}, "mean_difference": -0.355, "mean_absolute_difference_as_percent_of_the_mean_size": 32.1, "mean_absolute_difference_in_changes_between_members_as_percent_of_their_mean_size": 10.3}, "rev-vdW-DF2 against r²SCAN+rVV10": {"on_each_member's_sign": {"agree": 2, "disagree": 2}, "on_each_pair's_order": {"agree": 6, "disagree": 0}, "mean_difference": -0.665, "mean_absolute_difference_as_percent_of_the_mean_size": 60.0, "mean_absolute_difference_in_changes_between_members_as_percent_of_their_mean_size": 20.3}, "ωB97M-V against r²SCAN+rVV10": {"on_each_member's_sign": {"agree": 4, "disagree": 0}, "on_each_pair's_order": {"agree": 6, "disagree": 0}, "mean_difference": -0.177, "mean_absolute_difference_as_percent_of_the_mean_size": 16.0, "mean_absolute_difference_in_changes_between_members_as_percent_of_their_mean_size": 6.6}, "RPBE against r²SCAN+rVV10": {"on_each_member's_sign": {"agree": 0, "disagree": 4}, "on_each_pair's_order": {"agree": 6, "disagree": 0}, "mean_difference": -1.83, "mean_absolute_difference_as_percent_of_the_mean_size": 165.5, "mean_absolute_difference_in_changes_between_members_as_percent_of_their_mean_size": 58.6}}}]}